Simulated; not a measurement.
{"formula": "Rb2Se3", "space_group": "Cmc2_1", "property": "Seebeck coefficient against doping and temperature", "of": {"carriers": "electrons"}, "method": {"name": "Boltzmann equation at a constant relaxation time, on r²SCAN's bands with spin–orbit coupling and without rVV10", "program": "The DFT code and BoltzTraP2 26.3.1", "known_error": "In our tests on 18 doped crystals with gaps under 1 eV in r²SCAN, it missed 76 measured coefficients by 24 μV/K in the median, and nine in ten by under 100."}, "notes": ["BoltzTraP2 interpolated the bands from 243 k-points that symmetry leaves distinct, and misses further points near the edges by about 1 meV.", "Each mass is that of one parabolic band with as many electrons and the same conductivity or Seebeck coefficient. Those are of the electrons alone, and count the undoped crystal's own among them.", "While one sign of carrier conducts, the coefficient depends on how the relaxation time changes with energy, and not on its length. The second set of values has scattering in proportion to the density of states, which in doped crystals missed measurements by more, nearly always falling short, and sometimes had the wrong sign.", "The highest power factor is sought among the dopings of 10¹⁷ to 10²¹ per cm³ that give the coefficient the carriers' own sign, and leave the Fermi level within 0.5 eV of the gap.", "Doping only moves the Fermi level in the static crystal's bands, which is crude at 10²¹ per cm³. Phonon drag and polarons are left out, and whether the crystal can be so doped or so heated isn't calculated."], "caution": "Some of these results are doubtful; see the notes after them.", "values": {"net_doping_per_cm3": [1e+18, 1e+19, 1e+20, 1e+21], "seebeck_coefficient_microvolt_per_K": {"300 K": [-469, -274, -108, -20], "600 K": [-562, -365, -180, -41], "900 K": [-545, -415, -224, -62]}, "seebeck_coefficient_with_scattering_by_density_of_states_microvolt_per_K": {"300 K": [-416, -224, -68, -11], "600 K": [-507, -311, -132, -24], "900 K": [-528, -364, -178, -36]}, "seebeck_coefficient_by_axis_microvolt_per_K": {"a": {"300 K": [-469, -274, -108, -20], "600 K": [-563, -366, -180, -40], "900 K": [-561, -415, -224, -59]}, "b": {"300 K": [-464, -268, -91, 6], "600 K": [-529, -332, -136, 7], "900 K": [-393, -361, -166, -13]}, "c": {"300 K": [-470, -276, -110, -21], "600 K": [-565, -368, -183, -45], "900 K": [-526, -418, -228, -68]}}, "conductivity_over_relaxation_time_1e18_per_ohm_m_s": {"300 K": [0.056, 0.55, 5.3, 39], "600 K": [0.052, 0.52, 5.0, 38], "900 K": [0.07, 0.48, 4.7, 37]}, "conductivity_over_relaxation_time_by_axis_1e18_per_ohm_m_s": {"a": {"300 K": [0.11, 1.1, 10, 75], "600 K": [0.1, 0.99, 9.6, 73], "900 K": [0.13, 0.93, 9.0, 70]}, "b": {"300 K": [0.006, 0.06, 0.54, 0.88], "600 K": [0.0049, 0.048, 0.42, 0.9], "900 K": [0.0058, 0.037, 0.32, 0.92]}, "c": {"300 K": [0.054, 0.54, 5.2, 41], "600 K": [0.051, 0.51, 4.9, 40], "900 K": [0.071, 0.48, 4.7, 39]}}, "undoped_seebeck_coefficient_microvolt_per_K": {"600 K": -678, "900 K": -512}, "undoped_seebeck_coefficient_with_scattering_by_density_of_states_microvolt_per_K": {"600 K": -831, "900 K": -571}, "undoped_seebeck_coefficient_by_axis_microvolt_per_K": {"a": {"600 K": -771, "900 K": -562}, "b": {"600 K": -283, "900 K": -204}, "c": {"600 K": -561, "900 K": -450}}, "undoped_conductivity_over_relaxation_time_1e18_per_ohm_m_s": {"600 K": 0.001, "900 K": 0.041}, "undoped_conductivity_over_relaxation_time_by_axis_1e18_per_ohm_m_s": {"a": {"600 K": 0.0019, "900 K": 0.075}, "b": {"600 K": 0.00012, "900 K": 0.0039}, "c": {"600 K": 0.0011, "900 K": 0.043}}, "undoped_carriers_of_each_sign_per_cm3": {"600 K": 1.7e+16, "900 K": 7.7e+17}, "fermi_level_above_the_conduction_band_bottom_eV": {"300 K": [-0.08, -0.01, 0.08, 0.38], "600 K": [-0.21, -0.09, 0.06, 0.37], "900 K": [-0.34, -0.18, 0.01, 0.36]}, "conductivity_mass_in_electron_masses": {"300 K": [0.51, 0.51, 0.53, 0.72], "600 K": [0.54, 0.54, 0.57, 0.74], "900 K": [0.58, 0.59, 0.6, 0.77]}, "seebeck_mass_in_electron_masses": {"300 K": [0.83, 0.83, 0.85, 0.66], "600 K": [0.85, 0.86, 0.87, 0.69], "900 K": [0.85, 0.85, 0.85, 0.7]}, "highest_power_factor_over_relaxation_time_1e10_W_per_m_K2_s": {"300 K": 6.3, "600 K": 17, "900 K": 26}, "doping_at_that_power_factor_per_cm3": {"300 K": 7e+19, "600 K": 2e+20, "900 K": 2e+20}, "seebeck_coefficient_at_that_power_factor_microvolt_per_K": {"300 K": -131, "600 K": -142, "900 K": -159}, "gap_of_these_bands_eV": 0.96}, "structure": {"cell": {"a": 7.766, "b": 10.853, "c": 7.838}, "sites": [["Rb", "4a", 0, 0.0802, 0], ["Rb", "4a", 0, 0.402, 0.2209], ["Se", "4a", 0, 0.2893, 0.6699], ["Se", "8b", 0.2411, 0.3377, 0.8473]], "relaxed_in": "r²SCAN+rVV10", "starting_structure": "a measured one from the Crystallography Open Database"}, "ground_state": {"method": "r²SCAN+rVV10", "program": "dft", "energy_above_hull_meV_per_atom": 0, "magnetic_order": "none"}, "notes_on_the_results": {"notes": ["The undoped crystal's own electrons and holes change the coefficient by 10 μV/K or more up to 10¹⁸ per cm³ at 900 K, and the second set's often at heavier doping and lower temperature too. Those values hang on the gap, and on giving electrons and holes the same relaxation time. r²SCAN usually makes a gap too narrow. HSE06 gives these bands a gap of 1.55 eV.", "The bands have a gap of 0.96 eV, against a gap of 0.98 eV without spin–orbit coupling.", "Within 0.3 eV of their bottom, the conduction bands have minima at the zone-boundary point k = (0, 1, 0) (one valley). Here k is in the reciprocal axes of the conventional cell. Valleys with a barrier of under 15 meV between them count as one.", "The undoped values hang on the gap, and the coefficient above all on the assumption that electrons and holes have the same relaxation time. At 600 K they hold only for a perfect crystal, since a real one's defects can outnumber so few carriers. At 600 K the coefficient can be tens of μV/K off, since the sums count no state over 18 kT from the Fermi level. At 300 K the gap is too wide for the sums to give them.", "The values without an axis are for grains of all orientations side by side. It can conduct under 5% as well along b as it does at best, so the coefficient there is of little use, and a few carriers of the other sign can set it.", "The remaining notes are on the crystal's structure and ground state.", "At its size, the gap in r²SCAN+rVV10 is typically 20 to 40% too narrow, by our tests, and can be under half the real one."]}, "run_times": {"this_property": ["r²SCAN single point, 2 runs (10 atoms): 8 s (32 k-points) and 18 s (128 k-points) on 4 vCPUs (AMD EPYC).", "r²SCAN single point with band energies (10 atoms, 72 k-points, bands at 76 k-points): 14 s on 16 vCPUs (AMD EPYC).", "r²SCAN single point with band energies, 2 runs (10 atoms, 72 k-points): 18 s (bands at 17 k-points) and 29 s (bands at 27 k-points) on 4 vCPUs (AMD EPYC).", "r²SCAN+SOC single point with band energies, 3 runs (10 atoms, 60 k-points): from 30 s (bands at 32 k-points) to 62 s (bands at 111 k-points) on 16 vCPUs, summing to 2.5 min.", "BoltzTraP2, band interpolation and Boltzmann transport (10 atoms, 14 bands, 243 irreducible k-points): 4 s on 4 vCPUs (Intel Xeon).", "BoltzTraP2, band interpolation and search for valleys (10 atoms, 14 bands, 243 irreducible k-points): 3 s on 4 vCPUs (Intel Xeon).", "Together these used 50 vCPU-minutes."]}}